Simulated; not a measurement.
{"formula": "C19H10O3", "space_group": "P-1", "property": "relaxed structure and formation energy", "method": {"name": "r²SCAN+rVV10", "program": "dft", "known_error": "On molecular and organic crystals with hydrogen in our tests, none with a Hubbard U, it put 14 formation energies 0.1 eV per atom below their measured enthalpies, and made volumes 5% too small, on average. Its competing phases and elements may have used any of our builds. Put on one zero, their energies agreed within 0.13 meV per atom in nine of ten, but about one magnetic run in fifty ended in another state."}, "notes": ["The hull is built from a list of measured and predicted phases of these elements, in the same method. Most of those were relaxed by a learned potential and then loosely by DFT, which in a few left the potential's cell as it was.", "The formation energy leaves out zero-point energy, which matters with so much hydrogen.", "The cohesive energy is relative to free atoms, and not to free molecules.", "An organic compound can lie far above the hull and still keep, since its bonds change only over high barriers.", "The groups are judged by their atoms' distances, and leave out bonds to metals.", "A label such as C1 counts that element's sites, in the structure's order.", "The formation energy is relative to graphite, H₂ molecules and O₂ molecules.", "Our list of phases has no other structure of this formula, so none was compared."], "caution": "Some of these results are doubtful; see the notes after them.", "values": {"formation_energy_eV_per_atom": -0.107, "energy_above_hull_meV_per_atom": 233, "cohesive_energy_eV_per_atom": 5.68, "band_gap_eV": 1.95, "gap_is_direct": false, "least_direct_gap_eV": 1.98, "density_g_per_cm3": 1.59, "volume_Å3_per_atom": 9.35, "magnetic_order": "none", "covalent_groups_of_non_metals_per_formula_unit": {"C19H10O3": 1}, "dimensions_of_bonding": 0, "is_polar": false, "nearest_neighbours_Å": {"C–H": 1.08, "C–O": 1.23, "C–C": 1.35}, "neighbours": {"C1": "1 H at 1.08 Å, 1 C at 1.35 Å and 1 O at 1.37 Å (C–C–O 111°)", "C2, C5, C7, C12, C14, C15, C17, C18 and C19": "1 H at 1.08 to 1.09 Å and 2 C at 1.35 to 1.43 Å (C–C–C 106 to 121°)", "C3, C6, C8, C10 and C13": "3 C at 1.39 to 1.46 Å", "C4, C9, C11 and C16": "1 O at 1.23 to 1.36 Å and 2 C at 1.39 to 1.46 Å", "H1, H2, H3, H4, H5, H6, H7, H8, H9 and H10": "1 C at 1.08 to 1.09 Å", "O1 and O3": "2 C at 1.36 to 1.37 Å (106 to 120° apart)", "O2": "1 C at 1.23 Å"}, "lowest_mixture_of_other_formulas": [{"formula": "C", "share_of_atoms": 0.562}, {"formula": "H2O", "space_group": "R-3", "share_of_atoms": 0.281, "formation_energy_eV_per_atom": -1.067, "structure_is_from": "the Materials Project"}, {"formula": "CH4", "space_group": "I-43m", "share_of_atoms": 0.156, "formation_energy_eV_per_atom": -0.258, "structure_is_from": "the Materials Project"}], "energy_above_that_mixture_meV_per_atom": 233}, "structure": {"cell": {"a": 6.684, "b": 8.496, "c": 11.21, "alpha": 106.51, "beta": 91.68, "gamma": 100.21}, "sites": [["C", "2i", 0.1039, 0.4626, 0.3333], ["C", "2i", 0.1248, 0.5067, 0.2266], ["C", "2i", 0.1753, 0.6855, 0.2639], ["C", "2i", 0.1842, 0.7352, 0.3932], ["C", "2i", 0.1964, 0.7689, 0.0683], ["C", "2i", 0.2088, 0.8084, 0.1994], ["C", "2i", 0.2289, 0.8928, 0.0102], ["C", "2i", 0.2287, 0.9031, 0.4693], ["C", "2i", 0.2415, 0.9536, 0.6055], ["C", "2i", 0.2549, 0.9798, 0.2718], ["C", "2i", 0.2622, 0.0221, 0.4047], ["C", "2i", 0.2793, 0.0616, 0.0824], ["C", "2i", 0.2847, 0.1347, 0.6637], ["C", "2i", 0.293, 0.1043, 0.2104], ["C", "2i", 0.2973, 0.2014, 0.7935], ["C", "2i", 0.3125, 0.245, 0.5911], ["C", "2i", 0.3357, 0.3721, 0.8484], ["C", "2i", 0.3497, 0.4178, 0.645], ["C", "2i", 0.3608, 0.48, 0.7737], ["H", "2i", 0.0544, 0.345, 0.3522], ["H", "2i", 0.1036, 0.421, 0.1334], ["H", "2i", 0.1607, 0.6382, 0.0135], ["H", "2i", 0.2173, 0.8609, 0.9089], ["H", "2i", 0.2749, 0.1132, 0.8473], ["H", "2i", 0.309, 0.1594, 0.0372], ["H", "2i", 0.3334, 0.2342, 0.2655], ["H", "2i", 0.3448, 0.4228, 0.9493], ["H", "2i", 0.3646, 0.5003, 0.5863], ["H", "2i", 0.3868, 0.6144, 0.8162], ["O", "2i", 0.1409, 0.6002, 0.4362], ["O", "2i", 0.2185, 0.8533, 0.667], ["O", "2i", 0.3034, 0.1888, 0.4643]], "relaxed_in": "r²SCAN+rVV10", "before_relaxation": {"source": "a measured one from the Crystallography Open Database", "space_group": "P-1", "cell": {"a": 6.958, "b": 8.66, "c": 11.304, "alpha": 106.45, "beta": 92.5, "gamma": 100.27}, "sites": [["C", "2i", 0.1054, 0.4703, 0.3367], ["C", "2i", 0.123, 0.5124, 0.2325], ["C", "2i", 0.176, 0.6875, 0.2686], ["C", "2i", 0.1842, 0.737, 0.3946], ["C", "2i", 0.1967, 0.7708, 0.0721], ["C", "2i", 0.2087, 0.8087, 0.2029], ["C", "2i", 0.228, 0.8873, 0.0158], ["C", "2i", 0.2279, 0.9026, 0.4713], ["C", "2i", 0.2381, 0.9555, 0.6068], ["C", "2i", 0.2534, 0.9769, 0.2739], ["C", "2i", 0.2623, 0.0174, 0.4069], ["C", "2i", 0.2761, 0.0549, 0.0861], ["C", "2i", 0.2833, 0.1348, 0.6642], ["C", "2i", 0.2897, 0.0962, 0.2119], ["C", "2i", 0.2957, 0.2007, 0.7925], ["C", "2i", 0.3107, 0.2392, 0.591], ["C", "2i", 0.3363, 0.37, 0.8433], ["C", "2i", 0.3485, 0.4079, 0.643], ["C", "2i", 0.362, 0.4701, 0.7702], ["H", "2i", 0.0728, 0.3626, 0.3396], ["H", "2i", 0.1044, 0.4416, 0.152], ["H", "2i", 0.166, 0.6613, 0.0242], ["H", "2i", 0.2183, 0.8584, 0.9297], ["H", "2i", 0.2771, 0.1324, 0.8431], ["H", "2i", 0.2983, 0.1362, 0.0466], ["H", "2i", 0.3239, 0.2064, 0.2579], ["H", "2i", 0.3459, 0.4154, 0.9289], ["H", "2i", 0.3644, 0.4776, 0.5933], ["H", "2i", 0.3894, 0.5833, 0.8066], ["O", "2i", 0.1413, 0.605, 0.4384], ["O", "2i", 0.2118, 0.8583, 0.6677], ["O", "2i", 0.3014, 0.1827, 0.4647]]}}, "measured": ["Measured at an unlisted temperature: a = 6.958 Å, b = 8.660 Å, c = 11.304 Å, α = 106.45°, β = 92.50° and γ = 100.27° (Han et al., Organic Letters, 2017; COD 1546326). The relaxed volume is 6.4% smaller. In the measured cell, the relaxed fractional coordinates put every atom but H within 0.09 Å of its measured place, and every H within 0.27 Å. A measured place of H is often rough, above all where it was found with X-rays, which hardly see H and put it too near the atom that it is bonded to."], "notes_on_the_results": {"notes": ["DFT reaches this structure both by itself and after a learned potential has taken the relaxation's first steps. No distortion of lower symmetry was looked for, except any that an order of spins or orbitals brings, so the crystal may be unstable against one.", "Its volume ends 6% smaller than in the measured structure from which it began. The calculation leaves out thermal and zero-point expansion.", "The strongest bonds, judged by their lengths, form separate C₁₉H₁₀O₃ groups, and the shortest contact between those is H–H at 2.05 Å. Between atoms other than H it is O–O at 2.98 Å.", "No moments survive from a start with parallel spins.", "The band gap is indirect, from the zone-boundary point k = (0, 0.5, −0.5) to the zone-boundary point k = (0, 0.5, 0). At their nearest, the two edges' k-points lie 0.29 Å⁻¹ apart. The least direct gap lies at the zone-boundary point k = (0, 0.5, −0.5). Here k is in the reciprocal axes of the conventional cell.", "In our tests on crystals of molecules, so narrow a gap in r²SCAN+rVV10 was typically 25 to 40% narrower than HSE06's, which may itself be too narrow."]}, "run_times": {"relaxation_and_ground_state": ["The learned potential PET-MAD, first guess at the structure, which DFT may not use (64 atoms): 35 s on 4 vCPUs (Intel Xeon).", "r²SCAN+rVV10 single point, 2 runs (64 atoms, 18 k-points, spin-polarised): 10 to 32 s each on 16 vCPUs.", "r²SCAN+rVV10 relaxation, 5 runs (64 atoms): from 16 s (18 k-points, 2 steps) to 33 s (18 k-points, 13 steps) on 16 vCPUs, summing to 1.9 min.", "r²SCAN+rVV10 single point with band energies, 3 runs (64 atoms, 18 k-points): from 18 s (bands at 53 k-points) to 30 s (bands at 110 k-points) on 16 vCPUs, summing to 67 s.", "Together these used 63 vCPU-minutes."]}}